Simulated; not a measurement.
{"formula": "VIrP", "space_group": "Pnma", "property": "orbital make-up of the electronic states", "method": {"name": "r²SCAN, with Löwdin's projections of the states", "program": "our DFT code", "known_error": "In our tests on 61 crystals, our DFT code and VASP agreed within 0.05 eV on a centre and 1 point on a share nine times in ten, but another choice of orbitals often changes a share by 10 to 60% of itself, and typically moves a centre by 0.1 eV, or by 0.3 for an early metal's d and 0.7 for a metal's p."}, "notes": ["Our DFT code projects the states on free atoms' orbitals, made orthogonal by Löwdin's method, and our own script averages over energy, so counts and shares are approximate.", "A shell's centre is the mean energy of the middle 80% of its filled states, over all its element's atoms, and its marks are the means around their 10% and 90% points. Its count includes its share of the bonds, so a formally empty shell has one too.", "Energies are from the valence-band top, and states are counted down to −12 eV, or −17 for V 3d and P 3p. A shell may have gaps between its marks, so its centre is a mean and needn't be a level. Weight in a distant band can pull a mark far out, and the centre too.", "The shares of the highest filled and the lowest empty state are means over any states that are degenerate with them. Those within 0.3 eV can differ, since a flatter band nearby can outweigh that state.", "The rest of the states lies in shells that aren't named, such as most elements' outer s, or in no orbital, as between the atoms. Most metals' empty p shells aren't projected on, so their neighbours' counts and shares take in part of that weight.", "These states are calculated without spin–orbit coupling, which would split Ir 5d.", "The remaining notes are on the crystal's structure and ground state.", "r²SCAN can choose the wrong magnetic order, or give one to a crystal that really has none."], "caution": "The crystal's structure or ground state is in some doubt; see the notes after the results.", "structure": {"cell": {"a": 6.172, "b": 3.767, "c": 6.973}, "sites": [["V", "4c", 0.028, 0.25, 0.1685], ["Ir", "4c", 0.1464, 0.25, 0.5666], ["P", "4c", 0.2585, 0.25, 0.8782]], "relaxed_in": "r²SCAN", "starting_structure": "a calculated one from the Alexandria database"}, "values": {"filled_shells": {"V 3d": {"electrons_per_atom": 4.0, "centre_eV": -1.85, "lower_mark_eV": -5.6, "upper_mark_eV": -0.4}, "Ir 5d": {"electrons_per_atom": 7.9, "centre_eV": -4.11, "lower_mark_eV": -7.0, "upper_mark_eV": -1.5}, "P 3p": {"electrons_per_atom": 3.6, "centre_eV": -5.94, "lower_mark_eV": -8.1, "upper_mark_eV": -2.1}}, "shares_within_0.3_eV_of_the_valence_band_top_percent": {"V 3d": 69, "Ir 5d": 17, "P 3p": 7, "the rest": 7}, "shares_within_0.3_eV_of_the_conduction_band_bottom_percent": {"V 3d": 62, "Ir 5d": 22, "P 3p": 12, "the rest": 5}, "shares_of_the_highest_filled_state_percent": {"V 3d": 74, "Ir 5d": 13, "P 3p": 2, "the rest": 10}, "shares_of_the_lowest_empty_state_percent": {"V 3d": 58, "Ir 5d": 22, "P 3p": 17, "the rest": 3}}, "ground_state": {"method": "r²SCAN", "program": "our DFT code", "energy_above_hull_meV_per_atom": 0, "magnetic_order": "antiferromagnetic"}, "notes_on_the_results": {"notes": ["The remaining notes are on the crystal's structure and ground state.", "Calculated moments can open a gap as narrow as this crystal's in one that is really a metal, as r²SCAN's do in TaSe₂, though a real gap may also be wider."]}, "run_times": {"this_property": ["Our DFT code, r²SCAN single point with density of states (12 atoms, 200 k-points, 1,080-point k-mesh for the density of states, spin-polarised): 73 s on 16 vCPUs (AMD EPYC)."]}}